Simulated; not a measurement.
{"formula": "BaMnS2", "space_group": "Cmcm", "property": "band gap and magnetic moments under pressure", "method": {"name": "r²SCAN+rVV10, from cells of slightly less and more volume with the shape and atoms relaxed, at 0 K", "program": "dft", "known_error": "In our tests of r²SCAN on nine mostly stiff crystals without moments, the gap's dE/d ln V was on average 1.0 eV from the measured one and its dE/dP 7 meV per GPa, though a soft crystal's error per GPa can be many times that, and those tests say nothing of a magnet's slopes."}, "notes": ["The remaining notes are on the crystal's structure and ground state.", "A non-collinear magnetic order, of which none was calculated, may be lower.", "Without a U, the gap in r²SCAN+rVV10 of a compound with moments on an open d shell can be several times too narrow.", "r²SCAN+rVV10 can choose the wrong magnetic order, or give one to a crystal that really has none."], "values": {"gap_slope_with_pressure_meV_per_GPa": -73.7, "gap_slope_with_log_volume_eV": 3.71, "least_direct_gap_slope_with_log_volume_eV": 3.71, "log_moment_slope_with_log_volume": 0.22, "hydrostatic_bulk_modulus_GPa": 50.4}, "structure": {"cell": {"a": 4.102, "b": 13.968, "c": 6.96}, "sites": [["Ba", "4c", 0, 0.3761, 0.25], ["Mn", "4c", 0, 0.1127, 0.25], ["S", "4a", 0, 0, 0], ["S", "4c", 0, 0.701, 0.25]], "relaxed_in": "r²SCAN+rVV10", "starting_structure": "a calculated one from the Materials Project"}, "ground_state": {"method": "r²SCAN+rVV10", "program": "dft", "energy_above_hull_meV_per_atom": 0, "band_gap_eV": 1.95, "magnetic_order": "antiferromagnetic"}, "notes_on_the_results": {"notes": ["With 2% less and more volume (steps of 0.02 in ln V), and the shape and atoms relaxed, in the same magnetic order, the pressure changes by +1.06 and −0.95 GPa, which is a bulk modulus of 50.4 GPa. Each 1% of volume changes a by 0.25%, b by 0.23% and c by 0.52%.", "The r²SCAN+rVV10 gap changes by −74 meV when squeezed and by +74 meV when stretched, so dE/d ln V is 3.71 eV and dE/dP is −73.7 meV per GPa.", "The gap stays direct, so the least direct gap has nearly the same slope.", "The integral of the spin density's size, which is 1.16 μB per atom, changes by −0.44% when squeezed and by +0.43% when stretched, so d ln m/d ln V is 0.22.", "The remaining notes are on the crystal's structure and ground state.", "The crystal's relaxation began in space group Pnma with 16 atoms in the primitive cell, and ended within 0.03 Å of the higher symmetry of space group Cmcm."]}, "run_times": {"this_property": ["r²SCAN+rVV10 relaxation in a fixed cell, 9 runs (32 atoms, 48 k-points, spin-polarised): from 33 s (1 step) to 92 s (7 steps) on 16 vCPUs (AMD EPYC), summing to 9.3 min.", "r²SCAN+rVV10 single point with band energies, 3 runs (32 atoms, 48 k-points, spin-polarised): from 35 s (bands at 21 k-points) to 54 s (bands at 39 k-points) on 16 vCPUs (AMD EPYC), summing to 2.3 min.", "Together these used 3.1 vCPU-hours."]}}